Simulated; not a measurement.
{"formula": "Rb2CdAsH", "space_group": "P2_1/m", "property": "relaxed structure and formation energy", "method": {"name": "r²SCAN+rVV10", "program": "dft"}, "notes": ["The hull is built from a list of measured and predicted phases of these elements, in the same method. Most of those were relaxed by a learned potential and then loosely by DFT, which in a few left the potential's cell as it was.", "The formation energy leaves out zero-point energy, which matters with so much hydrogen.", "A label such as Rb1 counts that element's sites, in the structure's order.", "The formation energy is relative to bcc Rb, hcp Cd, grey As and H₂ molecules.", "Our list of phases has no other structure of this formula, so none was compared.", "The gap in r²SCAN+rVV10 is typically 20 to 30% too narrow, by our tests."], "structure": {"cell": {"a": 7.371, "b": 4.47, "c": 9.583, "beta": 108.73}, "sites": [["Rb", "2e", 0.1702, 0.25, 0.4003], ["Rb", "2e", 0.2248, 0.25, 0.9536], ["Cd", "2e", 0.543, 0.25, 0.7434], ["As", "2e", 0.6484, 0.25, 0.2935], ["H", "2e", 0.8121, 0.25, 0.8233]], "relaxed_in": "r²SCAN+rVV10", "before_relaxation": {"source": "a calculated one from the Alexandria database", "space_group": "P2_1/m", "cell": {"a": 7.469, "b": 4.518, "c": 10.066, "beta": 109.77}, "sites": [["Rb", "2e", 0.1786, 0.25, 0.4043], ["Rb", "2e", 0.2254, 0.25, 0.9516], ["Cd", "2e", 0.5423, 0.25, 0.7496], ["As", "2e", 0.6526, 0.25, 0.2902], ["H", "2e", 0.8126, 0.25, 0.8245]]}}, "values": {"formation_energy_eV_per_atom": -0.405, "energy_above_hull_meV_per_atom": 31, "cohesive_energy_eV_per_atom": 2.08, "band_gap_eV": 1.7, "gap_is_direct": false, "least_direct_gap_eV": 1.81, "density_g_per_cm3": 3.99, "volume_Å3_per_atom": 29.9, "magnetic_order": "none", "dimensions_of_bonding": 3, "is_polar": false, "nearest_neighbours_Å": {"Cd–H": 1.88, "Cd–As": 2.61, "Rb–H": 2.89}, "neighbours": {"Rb1": "2 H at 3.13 Å (91° apart), 3 Cd (1 at 3.54 and 2 at 3.64 Å) and 3 As (2 at 3.59 and 1 at 3.65 Å) [1 more As at 3.97 Å]", "Rb2": "3 H (1 at 2.89 and 2 at 3.16 Å), 3 Cd (1 at 3.55 and 2 at 3.63 Å) and 3 As (2 at 3.59 and 1 at 3.72 Å)", "Cd": "1 H at 1.88 Å and 2 As at 2.61 Å (As–Cd–As 118°) [CdHAs₂ trigonal plane]", "As": "2 Cd at 2.61 Å (118° apart) and 6 Rb (4 at 3.59, 1 at 3.65 and 1 at 3.72 Å)", "H": "1 Cd at 1.88 Å and 5 Rb (1 at 2.89, 2 at 3.13 and 2 at 3.16 Å)"}, "lowest_mixture_of_other_formulas": [{"formula": "RbCdAs", "space_group": "P4/nmm", "share_of_atoms": 0.6, "formation_energy_eV_per_atom": -0.542, "structure_is_by_analogy": true}, {"formula": "RbH", "space_group": "Fm-3m", "share_of_atoms": 0.4, "formation_energy_eV_per_atom": -0.279, "structure_is_from": "the Materials Project"}], "energy_above_that_mixture_meV_per_atom": 31}, "notes_on_the_results": {"notes": ["DFT reaches this structure both by itself and after a learned potential has taken the relaxation's first steps. No distortion of lower symmetry was looked for, except any that an order of spins or orbitals brings, so the crystal may be unstable against one.", "Through its 2 As and 1 H, Cd shares corners with 2 Cd (Cd–As–Cd 118°). That count leaves out Rb.", "No moments survive from a start with parallel spins.", "The band gap is indirect, from a point near k = (0.44, 0.39, 0) to a point near k = (0.33, 0, −0.3). The least direct gap lies at a point near k = (0.33, 0, −0.3). Here k is in the reciprocal axes of the conventional cell."], "on_the_method": {"known_error": "On compounds with a large volume per atom in our tests, it missed measured formation enthalpies by 0.06 eV per atom and volumes by 1.7% on average. Its competing phases and elements may have used any of our builds. Put on one zero, their energies agreed within 0.13 meV per atom in nine of ten, but about one magnetic run in fifty ended in another state."}}, "run_times": {"relaxation_and_ground_state": ["The learned potential PET-MAD, first guess at the structure, which DFT may not use (10 atoms): 12 s on 4 vCPUs (AMD EPYC).", "r²SCAN+rVV10 single point, 3 runs (10 atoms): from 15 s (36 k-points, spin-polarised) to 35 s (120 k-points) on 4 vCPUs (Intel Xeon), summing to 66 s.", "r²SCAN+rVV10 relaxation (10 atoms, 36 k-points, 7 steps): 14 s on 16 vCPUs (Intel Xeon).", "r²SCAN+rVV10 relaxation (10 atoms, 24 k-points, 5 steps): 13 s on 4 vCPUs (Intel Xeon).", "r²SCAN+rVV10 single point with band energies, 2 runs (10 atoms, 36 k-points): 10 s (bands at 44 k-points) and 11 s (bands at 94 k-points) on 16 vCPUs (Intel Xeon).", "r²SCAN+rVV10 single point with band energies (10 atoms, 36 k-points, bands at 20 k-points): 14 s on 4 vCPUs (Intel Xeon).", "Together these used 16 vCPU-minutes."]}}